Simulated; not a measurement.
{"formula": "CaZrP2", "space_group": "R-3m", "property": "band gap", "method": {"name": "HSE06, without phonons or spin–orbit coupling", "program": "dft", "known_error": "In our tests HSE06 closed several narrow gaps, of up to 0.3 eV, and an optical one of 0.75 eV. A zero can also be false where the real crystal has a lower symmetry."}, "values": {"band_gap_eV": 0.0}, "structure": {"cell": {"a": 3.859, "c": 19.819}, "sites": [["Ca", "3a", 0, 0, 0], ["Zr", "3b", 0, 0, 0.5], ["P", "6c", 0, 0, 0.2415]], "relaxed_in": "r²SCAN", "starting_structure": "a calculated one, made by putting other elements into a structure from the Materials Project or the Crystallography Open Database and relaxing it with the learned potential PET-OMat"}, "ground_state": {"method": "r²SCAN", "program": "dft", "energy_above_hull_meV_per_atom": 0, "band_gap_eV": 0.0, "magnetic_order": "none"}, "run_times": {"this_property": ["HSE06 single point with band energies (4 atoms, 196 k-points, bands at 1 k-point): 14 s on 16 vCPUs (AMD EPYC)."]}}